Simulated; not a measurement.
{"formula": "RbYVBr6", "space_group": "P-31c", "property": "band gap", "method": {"name": "HSE06, without phonons or spin–orbit coupling", "program": "dft", "known_error": "In our tests on 44 magnetic insulators of 3d metals, HSE06 missed the measured gap, mostly an edge of absorption, by 0.7 eV on average, and was usually too wide."}, "notes": ["The least direct gap is taken within one spin.", "Excitations within a partly filled d shell can absorb light far below this gap.", "The remaining notes are on the crystal's structure and ground state.", "r²SCAN+U+rVV10 can choose the wrong magnetic order, or give one to a crystal that really has none."], "caution": "The crystal's structure or ground state is in some doubt; see the notes after the results.", "structure": {"cell": {"a": 6.994, "c": 15.028}, "sites": [["Rb", "2b", 0, 0, 0], ["Y", "2c", "1/3", "2/3", 0.25], ["V", "2d", "2/3", "1/3", 0.25], ["Br", "12i", 0.0145, 0.3726, 0.6455]], "relaxed_in": "r²SCAN+U+rVV10 (U = 1 eV on V)", "starting_structure": "a calculated one from the Alexandria database"}, "values": {"band_gap_eV": 4.06, "gap_type": "between opposite spins", "valence_top_at": "M", "conduction_bottom_at": "M", "least_direct_gap_eV": 4.12, "least_direct_gap_at": "M", "sizes_of_the_largest_moments_within_atomic_spheres_μB": {"V": 2.6}}, "ground_state": {"method": "r²SCAN+U+rVV10", "program": "dft", "energy_above_hull_meV_per_atom": 36, "band_gap_eV": 3.17, "magnetic_order": "ferromagnetic", "kind_of_order_is_decided_in_this_method": false}, "notes_on_the_results": {"notes": ["The valence top is in the majority spin, and the conduction bottom in the other.", "The remaining notes are on the crystal's structure and ground state.", "The magnetic order is undecided, since the lowest states are too close to rank with confidence."]}, "run_times": {"this_property": ["HSE06 single point with band energies (18 atoms, 12 k-points, bands at 3 k-points, spin-polarised): 46 s on 16 vCPUs (AMD EPYC)."]}}